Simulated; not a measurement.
{"formula": "Sn2P2Se6", "space_group": "P2_1/c", "property": "relaxed structure and ground state", "method": {"name": "BLYP", "program": "dft", "in_general": "The crystal is relaxed with density functional theory in a plane-wave PAW code, using BLYP, a GGA functional, with spin. DFT starts from a learned potential's guess (PET-MAD or PET-OMat) where that lies near the starting structure, and from the starting structure too where the guess goes far. A few collinear magnetic orders are tried wherever a moment survives, and the relaxation keeps the starting symmetry unless such an order lowers it. All this is at 0 K, for perfectly ordered crystals, without zero-point energy, spin–orbit coupling, a Hubbard U or long-range dispersion forces."}, "notes": ["Its formula, as written here, counts as 2 formula units."], "structure": {"cell": {"a": 7.212, "b": 8.463, "c": 12.645, "beta": 123.85}, "sites": [["Sn", "4e", 0.2572, 0.1544, 0.2897], ["P", "4e", 0.1182, 0.5964, 0.0721], ["Se", "4e", 0.0971, 0.21, 0.9324], ["Se", "4e", 0.2981, 0.6913, 0.9856], ["Se", "4e", 0.3556, 0.0144, 0.7631]], "relaxed_in": "BLYP", "starting_structure": "a measured one from the Crystallography Open Database", "before_relaxation": {"space_group": "P2_1/c", "cell": {"a": 6.81, "b": 7.679, "c": 11.706, "beta": 124.47}, "sites": [["Sn", "4e", 0.2158, 0.1251, 0.254], ["P", "4e", 0.1249, 0.6062, 0.0649], ["Se", "4e", 0.1083, 0.1916, 0.944], ["Se", "4e", 0.2862, 0.6979, 0.9585], ["Se", "4e", 0.3787, 0.0075, 0.7693]]}}, "values": {"volume_Å3_per_atom": 32.05, "density_g_per_cm3": 4.01, "formation_energy_eV_per_atom": -0.212, "band_gap_eV": 1.55, "least_direct_gap_eV": 1.64, "magnetic_order": "none"}, "measured": ["The calculation began from the structure of COD 1540830 (Soviet Physics, Crystallography 33, 761, 1988)."], "notes_on_the_results": {"notes": ["Relaxed Sn₂P₂Se₆ (its formula unit is taken as SnPSe₃): space group P2_1/c, 20 atoms in the primitive cell, 32.05 Å³ per atom, 4.01 g/cm³", "Neighbours: Sn has 3 Se (1 at 2.87, 1 at 2.88 and 1 at 2.96 Å) [SnSe₃ trigonal pyramid; 1 more Se at 3.52 Å]. P has 3 Se (2 at 2.24 and 1 at 2.26 Å) and 1 P at 2.33 Å. Se1 has 1 P at 2.24 Å and 1 Sn at 2.87 Å (P–Se–Sn 102°). Se2 has 1 P at 2.26 Å and 1 Sn at 2.88 Å (P–Se–Sn 96°). Se3 has 1 P at 2.24 Å and 1 Sn at 2.96 Å (P–Se–Sn 116°).", "DFT ends in this structure from the starting structure. From a learned potential's guess it ends instead in another form, with space group P2_1/c and 66.09 Å³ per atom, which is 20 meV per atom lower.", "Written out, that form is {\"group\": \"P2_1/c\", \"cell\": {\"a\": 12.668, \"b\": 8.822, \"c\": 12.448, \"beta\": 108.17}, \"sites\": [[\"Sn\", \"4e\", -0.0155, 0.1886, 0.1826], [\"P\", \"4e\", 0.0846, 0.5552, 0.0534], [\"Se\", \"4e\", -0.0459, 0.2156, 0.8881], [\"Se\", \"4e\", 0.1748, 0.5911, 0.9272], [\"Se\", \"4e\", 0.1655, 0.1033, 0.6942]]}", "Neighbours in that form: Sn has 3 Se (2 at 2.83 and 1 at 2.91 Å) [SnSe₃ trigonal pyramid]. P has 3 Se (2 at 2.23 and 1 at 2.25 Å) and 1 P at 2.35 Å. Se1 has 1 P at 2.25 Å and 1 Sn at 2.83 Å (P–Se–Sn 97°). Se2 has 1 P at 2.23 Å and 1 Sn at 2.83 Å (P–Se–Sn 90°). Se3 has 1 P at 2.23 Å and 1 Sn at 2.91 Å (P–Se–Sn 101°).", "In that form the strongest bonds, judged by their lengths, form layers.", "What follows is of the first structure, and not of that form.", "Formation energy: −0.212 eV per atom, from grey Sn (space group Fd-3m), black P (space group Cmce; measured enthalpies usually start from red P or else from white P, which lies higher) and trigonal Se (space group P3_121).", "Magnetism: no moments survive from a start with parallel spins.", "Band gap (BLYP): 1.55 eV, indirect, from a point near k = (0.29, 0, 0.11) to a point near k = (0.01, 0.34, 0.13). The least direct gap is 1.64 eV, at a point near k = (0, 0.33, 0). Here k is in the reciprocal axes of the conventional cell."]}, "run_times": {"this_calculation": ["BLYP single point, 3 runs (20 atoms): from 31 s (60 k-points) to 45 s (24 k-points, spin-polarised) on 4 vCPUs (AMD EPYC), summing to 2.0 min.", "BLYP relaxation, unconverged (20 atoms, 24 k-points, 30 steps): 3.2 min on 16 vCPUs (AMD EPYC).", "BLYP relaxation, 3 runs (20 atoms): from 7 s (12 k-points, 2 steps) to 18 s (36 k-points, 2 steps) on 16 vCPUs (Intel Xeon), summing to 38 s.", "BLYP relaxation, 2 runs (20 atoms, 12 k-points): 9 s (2 steps) and 40 s (9 steps) on 4 vCPUs (AMD EPYC).", "BLYP single point with band energies, 3 runs (20 atoms, 16 k-points): from 14 s (bands at 38 k-points) to 18 s (bands at 70 k-points) on 16 vCPUs (Intel Xeon), summing to 48 s.", "Together these used 85 vCPU-minutes."]}}